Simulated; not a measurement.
{"formula": "CoPt3", "space_group": "R-3m", "property": "magnetocrystalline anisotropy and orbital moments", "method": {"name": "r²SCAN with spin–orbit coupling, in the projected form, by second variation, summed by tetrahedra", "program": "dft", "known_error": "On 20 ferromagnetic metals in our tests, given their measured structures and orders, it had the measured easy direction for 16 and the anisotropy constant within a factor of two for 10, but another order can reverse its sign. r²SCAN has no unique form for spins that can tilt. On 60 random magnets with small cells, in the DFT code but with smearing, older PAW data and coarser k-meshes, the spin–orbit part in its multicollinear form, which we trust less, differed from the projected form's by a median of 21%, and had the other sign for 6. In the projected form, second variation came within 10% of self-consistent runs for 56 of the 58 of those that had both."}, "notes": ["The anisotropy field is 2K/M, the magnetic hardness is √(K/μ₀M²), and the bound on the energy product is for a coercivity as large as that field.", "With so heavy an element, second variation can be a third off a self-consistent result.", "The anisotropy is for 0 K, and includes the dipolar energy. We haven't tested the orbital moments against measurements.", "An element's sites are numbered as they come in the structure.", "The remaining notes are on the crystal's structure and ground state.", "r²SCAN puts the magnetic metals Cr, Fe and Co too low in energy beside many of their compounds, so one that has been made can seem unstable, most of all where that element is among its competing phases.", "r²SCAN can give a metal moments that are too large, or that the real one lacks, and can choose the wrong order."], "structure": {"cell": {"a": 2.726, "c": 26.912}, "sites": [["Co", "3a", 0, 0, 0], ["Pt", "3b", 0, 0, 0.5], ["Pt", "6c", 0, 0, 0.2563]], "relaxed_in": "r²SCAN", "starting_structure": "a calculated one from the Alexandria database"}, "values": {"anisotropy_constant_MJ_per_m3": 8.35, "anisotropy_energy_meV_per_magnetic_atom": 3.0, "easy_axis": "c", "direction_is_clear_of_the_k_point_error": true, "anisotropy_field_T": 36, "magnetic_hardness_parameter": 5.49, "bound_on_the_energy_product_kJ_per_m3": 69, "spin_magnetisation_T": 0.59, "orbital_moments_μB": {"spins along c": {"Co": 0.108, "Pt1": 0.041, "Pt2": 0.061}, "spins along a": {"Co": 0.043, "Pt1": 0.02, "Pt2": 0.08}}}, "measured": ["Measured on Co0.25Pt0.75 (alloy, disordered fcc, Fm-3m): magnetic anisotropy constant 0.25 MJ/m³ (perpendicular anisotropy energy, (111)-textured 200 Å-class film grown at 200 °C on Pt underlayer).", "Measured on CoPt3 (phase not stated): magnetic anisotropy constant 0.38 MJ/m³ (uniaxial perpendicular Ku, polycrystalline MBE film grown on silica at 300 C).", "Measured on CoPt3 (Pm-3m): saturation magnetisation 0.377 T."], "ground_state": {"method": "r²SCAN", "program": "dft", "energy_above_hull_meV_per_atom": 54, "magnetic_order": "ferromagnetic"}, "notes_on_the_results": {"notes": ["Spin–orbit coupling is added to the collinear state by second variation. In r²SCAN the spin moments within atomic spheres are Co 2.22, Pt1 0.16, Pt2 0.34 μB. The magnetic atoms are taken to be those of Co.", "The easy axis is c. Spins at right angles to it, along a, cost 3.01 meV per magnetic atom more, so K = 8.35 MJ/m³, to within about 0.36 from the k-points and how they are summed.", "In meV per magnetic atom, the energy along a less that along c is made of +2.81 from spin–orbit coupling in second variation with smearing, +0.26 from removing the smearing and −0.05 from the dipolar fields between the atoms (without a sample's shape). Half the change in each element's spin–orbit energy is Co +0.11, Pt +2.70. That splits what two elements cause together equally between them, and would add up to the first part if second order were exact.", "Orbital moments are means over a site's atoms, projected on orthogonalised (Löwdin) atomic orbitals, in second variation, and positive where parallel to the atom's spin.", "The dipolar part is summed over the spin density of the run without spin–orbit coupling. It leaves out each atom's field on itself, taking an atom to be all the points that lie nearest to it.", "In its projected form, r²SCAN sees the spin density only along the direction that is being tested, so a tilt of the spins away from that direction has no exchange field.", "The finest k-mesh has 21,168 points. The directions' energies are summed on it by tetrahedra, which have no smearing but converge more slowly with the k-mesh. The density, the spin and orbital moments and the elements' shares have a Gaussian smearing of 0.1 eV. The PAW data and the cutoff, of 627 eV, are the defaults of the DFT code.", "The remaining notes are on the crystal's structure and ground state.", "The crystal lies 54 meV per atom above another structure of this formula, a measured one (COD 1524398) in space group Pm-3m."]}, "run_times": {"this_property": ["r²SCAN single point (4 atoms, 784 k-points, spin-polarised): 21 s on 4 vCPUs (Intel Xeon).", "NumPy and SciPy, dipolar sum over the spin density: 2 s on 4 vCPUs (Intel Xeon).", "r²SCAN single point with force-theorem magnetic anisotropy, continued from the converged state, 2 runs (4 atoms, 784 k-points, spin-polarised): 2.2 min (6,272-point k-mesh for the non-self-consistent bands) and 4.2 min (21,168-point k-mesh for the non-self-consistent bands) on 4 vCPUs (Intel Xeon).", "Together these used 27 vCPU-minutes."]}}